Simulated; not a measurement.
{"material": "Ir3Sn7", "space_group": "Im-3m (229)", "method": "Plane-wave PAW DFT in our DFT code, on a perfect, fully ordered crystal, which may really be disordered, or stable only at another pressure or temperature. The main method, r²SCAN, relaxed it at 0 K within its space group, and searched its primitive cell for a lower electronic or magnetic state. Its Fermi surface is in r²SCAN, PBEsol, LAK (the meta-GGA of Lebeda, Aschebrock and Kümmel), HSE06 and r²SCAN with spin–orbit coupling, all from that structure and any moments, with no further search. Spin–orbit coupling is left out unless it's named. The interpolated bands were cut into sheets at a row of energies, for a thermal mean at 295 K, and Chambers's formula was summed over the electrons' semiclassical orbits on them, without magnetic breakdown. Except in any section on phonons, the scattering isn't calculated. Every state is assumed to have either the same mean free path λ or the same relaxation time, whose size then cancels from the weak-field Hall coefficient. In PBEsol the sheets are the program's coarser ones, since the run with the usual ones failed. The Hall tensors for assumed scattering in PBEsol, at 295 K, and any bands' parts of them, come instead from further runs, in which our own code summed the weak-field limit of Chambers's formula over the sheets' triangles, with no orbits. Those sheets were cut at the usual accuracy.", "definitions": "The Hall tensor R is that of E = (R B) × J, and is negative for electrons. Its mean is a third of its trace. The Hall density is 1/|eR|, from that mean, and counts the carriers only for a single round pocket. ρλ is the resistivity times an equal path, and its mean is that of the mean conductivity. The Hall mobility is the size of the mean R over the mean resistivity, so in an anisotropic metal it mixes directions. It's left out where the anisotropy is extreme, or puts it above the mobility for every choice of axes. The ballistic conductance is per area of the named plane. x lies along a, y in the plane of a and b, and z at right angles to both.", "tests": "Our tests, as shares of a Hall tensor's largest component (or of 0.5e-10 m³/C, if that is more), for assumed scattering: in the main method, finer meshes and sheets moved about 4,000 metals' tensors at 0 K by a median 0.3%, about one in 100 by over 10%, and the worst by 56%. Our own sum over the triangles stands in for the orbits where the usual sheets failed, where ρλ differs over tenfold between directions, or where the tensors at 0 and 295 K lie very far apart. In PBEsol, VASP with BoltzTraP2 repeated 131 cells of up to 8 atoms within a median 2.5% for equal paths and 5% for equal times, though a tenth were over about 20% off, and the worst 73%. The finer settings moved the mean transverse magnetoresistance at 100 T nm by a median 0.3% of itself and up to 20%, where it's over 0.001%. HSE06's k-mesh is twice as coarse as the others', and neither it nor the phonons' meshes were tested.", "lab_check": "Our Hall coefficients missed their lab check, which was fixed beforehand for equal paths. In 15 nonmagnetic compounds at room temperature, two of them silicides and none an aluminide, the main method's differed from the measured ones by a median 59%, with one sign wrong, and 5 of 14 elements' signs were wrong too. For equal times the compounds' differed by 57%, with no sign wrong. With the phonons' own scattering they differed by 39%, with no sign wrong, in the 14 that gave a value. Most of the measurements are of films or were read off figures, and three doubtful ones were left out. Other studies of three of our worst misses, which we looked for only afterwards, differ from those used by up to tenfold and lie nearer to ours, so these figures may overstate our errors up to twofold.", "series": ["The Ir–Sn system: Hall coefficients", "Crystals in Im-3m with 6+8 Sn and 6 X in the primitive cell: Hall coefficients"], "doubts": ["Some of these results are doubtful; see the notes after them."], "with_the_phonons'_scattering": "Its phonons weren't calculated, so its stability is unchecked too.", "Hall_coefficient_at_295_K_for_assumed_scattering_1e-10_m3_C": {"r²SCAN": {"equal_mean_free_paths": 171.0, "equal_relaxation_times": 161.0}, "PBEsol": {"equal_mean_free_paths": 69.8, "equal_relaxation_times": 80.4}, "LAK": {"equal_mean_free_paths": 629.0, "equal_relaxation_times": 479.0}, "HSE06": {"equal_mean_free_paths": 423.0, "equal_relaxation_times": 441.0}, "r²SCAN with spin–orbit coupling": {"equal_mean_free_paths": 85.4, "equal_relaxation_times": 52.1}}, "its_mean_for_equal_paths": {"sign": "All 5 methods with a value have it positive, though they share that assumption.", "range_across_methods_1e-10_m3_C": 559.0, "as_percent_of_their_mean_size": 200.0}, "from_that_mean": {"r²SCAN": {"sign": "as of holes", "Hall_density_1e22_per_cm3": 0.0366, "Hall_density_per_atom": 0.00767, "Hall_mobility_for_each_nm_of_path_cm2_V_s": 11.6}, "PBEsol": {"sign": "as of holes", "Hall_density_1e22_per_cm3": 0.0895, "Hall_density_per_atom": 0.0188, "Hall_mobility_for_each_nm_of_path_cm2_V_s": 7.99}, "LAK": {"sign": "as of holes", "Hall_density_1e22_per_cm3": 0.00992, "Hall_density_per_atom": 0.00208, "Hall_mobility_for_each_nm_of_path_cm2_V_s": 12.4}, "HSE06": {"sign": "as of holes", "Hall_density_1e22_per_cm3": 0.0147, "Hall_density_per_atom": 0.00309, "Hall_mobility_for_each_nm_of_path_cm2_V_s": 12.2}, "r²SCAN with spin–orbit coupling": {"sign": "as of holes", "Hall_density_1e22_per_cm3": 0.0731, "Hall_density_per_atom": 0.0153, "Hall_mobility_for_each_nm_of_path_cm2_V_s": 8.95}}, "by_band_in_r²SCAN_for_equal_paths": {"about": "The bands near the Fermi level, upwards in energy, but for those with next to no part. Two that a screw axis sticks together on a face of the zone count as one.", "bands": [{"percent_of_the_conductivity": 5.6, "part_of_the_mean_Hall_coefficient_1e-10_m3_C": 17.2}, {"percent_of_the_conductivity": 6.5, "part_of_the_mean_Hall_coefficient_1e-10_m3_C": 19.7}, {"percent_of_the_conductivity": 55.7, "part_of_the_mean_Hall_coefficient_1e-10_m3_C": 179.0}, {"percent_of_the_conductivity": 32.2, "part_of_the_mean_Hall_coefficient_1e-10_m3_C": -45.4}]}, "magnetoresistance": {"about": "The rise of the resistivity in a field, in % and to no finer than 0.001, for equal paths. It depends only on the field times the path. A mean is over fields and currents along x, y and z. These values have no lab check.", "transverse_mean": {"r²SCAN": {"100 T nm": 3.8, "1000 T nm": 200.0}, "PBEsol": {"100 T nm": 4.6, "1000 T nm": 170.0}, "LAK": {"100 T nm": 6.3, "1000 T nm": 360.0}, "HSE06": {"100 T nm": 5.6, "1000 T nm": 320.0}, "r²SCAN with spin–orbit coupling": {"100 T nm": 2.6, "1000 T nm": 140.0}}, "longitudinal_mean": {"r²SCAN": {"100 T nm": 0.67, "1000 T nm": 4.7}, "PBEsol": {"100 T nm": 1.7, "1000 T nm": 8.5}, "LAK": {"100 T nm": 0.5, "1000 T nm": 3.2}, "HSE06": {"100 T nm": 0.72, "1000 T nm": 3.6}, "r²SCAN with spin–orbit coupling": {"100 T nm": 0.39, "1000 T nm": 4.5}}}, "Fermi_surface": {"r²SCAN": {"rho_lambda_1e-16_ohm_m2": 147.0, "mean_speed_1e5_m_s": 3.8, "ballistic_conductance_1e15_S_m2": {"(001)": 0.052, "(110)": 0.0501, "(111)": 0.0504}}, "PBEsol": {"rho_lambda_1e-16_ohm_m2": 87.2, "mean_speed_1e5_m_s": 3.73, "ballistic_conductance_1e15_S_m2": {"(001)": 0.0879, "(110)": 0.0844, "(111)": 0.0851}}, "LAK": {"rho_lambda_1e-16_ohm_m2": 507.0, "mean_speed_1e5_m_s": 2.76, "ballistic_conductance_1e15_S_m2": {"(001)": 0.015, "(110)": 0.0147, "(111)": 0.0147}}, "HSE06": {"rho_lambda_1e-16_ohm_m2": 347.0, "mean_speed_1e5_m_s": 3.86, "ballistic_conductance_1e15_S_m2": {"(001)": 0.0219, "(110)": 0.0214, "(111)": 0.0214}}, "r²SCAN with spin–orbit coupling": {"rho_lambda_1e-16_ohm_m2": 95.4, "mean_speed_1e5_m_s": 3.62, "ballistic_conductance_1e15_S_m2": {"(001)": 0.0807, "(110)": 0.0769, "(111)": 0.0776}}}, "at_0_K": {"Hall_coefficient_1e-10_m3_C": {"r²SCAN": {"equal_mean_free_paths": 211.0, "equal_relaxation_times": 188.0}, "PBEsol": {"equal_mean_free_paths": 94.5, "equal_relaxation_times": 91.7}, "LAK": {"equal_mean_free_paths": 1600.0, "equal_relaxation_times": 1210.0}, "HSE06": {"equal_mean_free_paths": 730.0, "equal_relaxation_times": 616.0}, "r²SCAN with spin–orbit coupling": {"equal_mean_free_paths": 101.0, "equal_relaxation_times": 63.8}}, "largest_change_of_a_component_with_finer_meshes_and_sheets_in_r²SCAN": {"equal_mean_free_paths": {"1e-10_m3_C": 0.39, "percent_of_the_largest_component": 0.2}, "equal_relaxation_times": {"1e-10_m3_C": 0.19, "percent_of_the_largest_component": 0.1}}}, "copper_calculated_likewise": {"Hall_coefficient_at_295_K_1e-10_m3_C": {"with_the_phonons'_scattering": {"r²SCAN": -0.399, "PBEsol": -0.389, "RPBE": -0.477}, "equal_mean_free_paths": {"r²SCAN": -0.357, "PBEsol": -0.358, "LAK": -0.35, "HSE06": -0.375}, "equal_relaxation_times": {"r²SCAN": -0.452, "PBEsol": -0.453, "LAK": -0.444, "HSE06": -0.472}}, "transverse_magnetoresistance_at_100_T_nm_percent": {"r²SCAN": 0.027, "PBEsol": 0.027, "LAK": 0.027, "HSE06": 0.028}}, "structure_in_r²SCAN": {"conventional_cell": {"lengths_A": [9.4287, 9.4287, 9.4287], "angles_deg": [90.0, 90.0, 90.0]}, "primitive_vectors_A": [[-4.7143, 4.7143, 4.7143], [4.7143, -4.7143, 4.7143], [4.7143, 4.7143, -4.7143]], "fractional_sites": [["Ir", 0.0, 0.342, 0.342], ["Ir", 0.0, 0.658, 0.658], ["Ir", 0.342, 0.0, 0.342], ["Ir", 0.658, 0.0, 0.658], ["Ir", 0.342, 0.342, 0.0], ["Ir", 0.658, 0.658, 0.0], ["Sn", 0.5, 0.75, 0.25], ["Sn", 0.5, 0.25, 0.75], ["Sn", 0.25, 0.5, 0.75], ["Sn", 0.75, 0.5, 0.25], ["Sn", 0.75, 0.25, 0.5], ["Sn", 0.25, 0.75, 0.5], ["Sn", 0.3296, 0.3296, 0.3296], ["Sn", 0.0, 0.0, 0.6704], ["Sn", 0.0, 0.6704, 0.0], ["Sn", 0.6704, 0.0, 0.0], ["Sn", 0.0, 0.0, 0.3296], ["Sn", 0.6704, 0.6704, 0.6704], ["Sn", 0.0, 0.3296, 0.0], ["Sn", 0.3296, 0.0, 0.0]]}, "notes_on_the_results": {"doubts": ["In LAK and HSE06 its Fermi surface is small, so a slight shift of its bands or slight doping could change these values greatly."]}, "run_times": ["r²SCAN relaxation of the crystal, with a search for lower electronic states, in our DFT code (20 atoms): 148 s on 32 vCPUs (AMD EPYC).", "r²SCAN Fermi sheets at 295 K, with their orbits in a magnetic field, in our DFT code (20 atoms): 461 s on 16 vCPUs (Intel Xeon).", "r²SCAN Fermi sheets at 0 K, with their orbits in a magnetic field, in our DFT code, 2 runs (20 atoms): 40 to 92 s each on 16 vCPUs (AMD EPYC 9755, Intel Xeon).", "PBEsol Fermi sheets at 295 K, with their orbits in a magnetic field, in our DFT code, in which at least one calculation stopped for want of memory: 366 s on 16 vCPUs (AMD EPYC 9755).", "PBEsol Fermi sheets at 295 K, with their orbits in a magnetic field, in our DFT code (20 atoms): 68 s on 16 vCPUs (AMD EPYC 9755).", "PBEsol Fermi sheets at 0 K, with their orbits in a magnetic field, in our DFT code (20 atoms): 76 s on 16 vCPUs (AMD EPYC 9755).", "LAK Fermi sheets at 295 K, with their orbits in a magnetic field, in our DFT code (20 atoms): 95 s on 16 vCPUs (AMD EPYC).", "LAK Fermi sheets at 0 K, with their orbits in a magnetic field, in our DFT code (20 atoms): 71 s on 16 vCPUs (Intel Xeon).", "HSE06 Fermi sheets at 295 K, with their orbits in a magnetic field, in our DFT code (20 atoms): 251 s on 16 vCPUs (AMD EPYC 9755).", "HSE06 Fermi sheets at 0 K, with their orbits in a magnetic field, in our DFT code (20 atoms): 118 s on 16 vCPUs (Intel Xeon).", "r²SCAN with spin–orbit coupling Fermi sheets at 295 K, with their orbits in a magnetic field, in our DFT code (20 atoms): 268 s on 16 vCPUs (AMD EPYC 9755).", "r²SCAN with spin–orbit coupling Fermi sheets at 0 K, with their orbits in a magnetic field, in our DFT code (20 atoms): 416 s on 16 vCPUs (Intel Xeon).", "PBEsol Fermi sheets at 295 K, for the sum over their triangles, in our DFT code (20 atoms): 890 s on 16 vCPUs (Intel Xeon)."]}